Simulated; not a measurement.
{"formula": "Ca2SnO4", "space_group": "P4_2/ncm", "property": "refractive index and optical absorption", "method": {"name": "r²SCAN by independent particles, moved to HSE06's gap, without excitons, local fields, phonons or spin–orbit coupling", "program": "dft", "known_error": "In our tests on 54 crystals with direct gaps over 1.2 eV, it missed the refractive index measured below the gap by 3% on average, while Abbe numbers were about a quarter too high, and absorption near the edge was often only half the measured."}, "notes": ["The remaining notes are on the crystal's structure and ground state.", "The gap in r²SCAN is typically 20 to 30% too narrow, by our tests."], "structure": {"origin_choice": 2, "cell": {"a": 5.722, "c": 11.599}, "sites": [["Ca", "8i", 0.0247, 0.0247, 0.1494], ["Sn", "4c", 0, 0, 0.5], ["O", "4a", 0.75, 0.25, 0], ["O", "4e", 0.25, 0.25, 0.4542], ["O", "8i", 0.0641, 0.0641, 0.6698]], "relaxed_in": "r²SCAN", "starting_structure": "a guess, made by putting other elements into another crystal's structure, and relaxing or resizing it with learned potentials"}, "values": {"refractive_index_at_long_wavelengths": 1.85, "electronic_permittivity": 3.42, "refractive_index_at_589_nm": 1.88, "refractive_index_at_589_nm_by_polarisation": {"across c": 1.87, "along c": 1.88}, "birefringence_at_long_wavelengths": 0.01, "birefringence_at_589_nm": 0.01, "abbe_number": 40, "onset_of_direct_absorption_at_1_per_μm_eV": 4.91, "onset_above_band_gap_eV": 0.14, "onset_of_direct_absorption_at_10_per_μm_eV": 5.76, "direct_absorption_at_589_nm_per_μm": 0, "efficiency_of_an_ideal_solar_cell_0.5_μm_thick_by_direct_absorption_percent": 0.0}, "ground_state": {"method": "r²SCAN", "program": "dft", "energy_above_hull_meV_per_atom": 74, "magnetic_order": "none"}, "notes_on_the_results": {"notes": ["Every transition is moved up by 0.91 eV, which makes the least direct gap 4.80 eV, as in HSE06. The band gap in HSE06 is 4.77 eV, and without phonons nothing is absorbed between the two.", "The transition across r²SCAN's least direct gap, at Γ, is forbidden or nearly so: its Kane energy 2|p|²/m is under 0.01 eV. The first transition at that point whose mean Kane energy is 1 eV or more lies 0.09 eV higher.", "Some polarisation reaches 1 per μm at 4.89 eV, and at 5.23 eV all of them do, a spread of 0.34 eV. By axis, it is first reached at 4.89 eV across c and 5.23 eV along c.", "Up to 12 eV, the mean ε₂, smoothed by 0.1 eV, has peaks of 5.1 at 8.4 eV and 5.2 at 10.0 eV.", "The onsets share the error of HSE06's gap. In our tests on crystals other than halides to which it gave 4 to 6 eV, HSE06 missed 14 measured band gaps by 0.4 eV on average, nearly always too narrow, and 28 edges of absorption by as much, either way.", "The remaining notes are on the crystal's structure and ground state.", "The crystal lies 74 meV per atom above another structure of this formula, a measured one (COD 1529022) in space group Pbam."]}, "run_times": {"this_property": ["HSE06 single point with band energies (28 atoms, 16 k-points, bands at 5 k-points): 28 s on 16 vCPUs (AMD EPYC).", "r²SCAN single point with independent-particle optics (28 atoms, 75 k-points, 239 bands, k·p interpolation between the k-points): 86 s on 4 vCPUs (AMD EPYC).", "r²SCAN single point with independent-particle optics (28 atoms, 75 k-points, 1 k-point for the optics, 88 empty bands): 33 s on 4 vCPUs (AMD EPYC).", "Together these used 15 vCPU-minutes."]}}